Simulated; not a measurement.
{"formula": "ScHfFe4", "space_group": "F-43m", "property": "magnetic ground state among collinear orders", "method": {"name": "r²SCAN", "program": "dft", "known_error": "On metals of V to Ni other than oxides and halides in our tests, it told rightly whether a magnet has a net moment or is an antiferromagnet in 82 of 96, made strong magnets' net moments 14% too large on average, and gave moments to 13 of 22 that have no magnetic order. Its competing phases and elements may have used any of our builds. Put on one zero, their energies agreed within 0.13 meV per atom in nine of ten, but about one magnetic run in fifty ended in another state."}, "notes": ["The moments are spins alone, and a site's is that within a sphere whose radius is about 0.4 of its atom's shortest bond.", "The values with spin–orbit coupling rest on a further run, with no atom moved and the spins started along c. All the others leave it out.", "Moments that are too large can reverse the polarisation's sign, as they do in iron.", "In our tests r²SCAN made most magnetic metals' net moments too large, a few by over half. A weak moment can be several times too large, and even a large one may not be real."], "caution": "Some of these results are doubtful; see the notes after them.", "values": {"magnetic_order": "ferrimagnetic", "kind_of_order_is_decided_in_this_method": true, "net_moment_μB_per_formula_unit": 7.04, "magnetisation_T": 0.94, "site_moments_μB": {"Sc": -0.64, "Hf": -0.71, "Fe": 2.48}, "spin_polarisation_at_fermi_level_percent": -1, "with_spin_orbit": {"sizes_of_spin_moments_μB": {"Sc": 0.65, "Hf": 0.72, "Fe": 2.48}, "net_spin_moment_μB_per_formula_unit": 7.02}, "without_it_on_the_same_k_points": {"sizes_of_spin_moments_μB": {"Sc": 0.65, "Hf": 0.72, "Fe": 2.48}, "net_spin_moment_μB_per_formula_unit": 7.0}, "list_of_orders": [{"order": "parallel spins on Fe with Sc and Hf opposed", "energy_meV_per_magnetic_atom": 0}, {"order": "spins opposed in 1/4 of the Fe–Fe pairs at 2.49 Å and half at 4.31 Å", "energy_meV_per_magnetic_atom": 184}, {"order": "spins opposed in 1/3 of the Fe–Fe pairs at 2.49 Å and 2/3 at 4.31 Å", "energy_meV_per_magnetic_atom": 240}, {"order": "spins opposed in 2/3 of the Fe–Fe pairs at 2.49 Å and 2/3 at 4.31 Å", "energy_meV_per_magnetic_atom": 412}]}, "structure": {"cell": {"a": 7.032}, "sites": [["Sc", "4a", 0, 0, 0], ["Hf", "4c", 0.25, 0.25, 0.25], ["Fe", "16e", 0.6251, 0.6251, 0.6251]], "relaxed_in": "r²SCAN", "starting_structure": "a calculated one from the Alexandria database"}, "ground_state": {"method": "r²SCAN", "program": "dft", "energy_above_hull_meV_per_atom": 0}, "notes_on_the_results": {"notes": ["By their coarse meshes of k-points, the list's energies can be several meV off.", "The polarisation is averaged over about 0.1 eV, and is negative since it favours the minority spin.", "This is the lowest state found from nine collinear starts. The list's distances and energies, per Fe, are from rougher runs with fewer k-points, on the structure relaxed from parallel spins. With the two compared states relaxed and with the full k-points, the best other state whose large spins aren't parallel lies 179 meV per Fe higher. The list leaves out further states, from +192 up."]}}